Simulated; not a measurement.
{"material": "BiGa₀.₂₅Sc₀.₇₅O₃/Sr₀.₅Pb₀.₅TiO₃ on BiGa₀.₂₅Sc₀.₇₅O₃(001)", "family": "junctions of perovskite oxides", "design": {"substrate": "BiGa0.25Sc0.75O3", "face": "001", "first": "BiGa0.25Sc0.75O3", "second": "Sr0.5Pb0.5TiO3"}, "junction": "BiGa₀.₂₅Sc₀.₇₅O₃/Sr₀.₅Pb₀.₅TiO₃ on BiGa₀.₂₅Sc₀.₇₅O₃(001)", "structure": "perovskite", "substrate": "BiGa₀.₂₅Sc₀.₇₅O₃", "face": "(001)", "method": {"program": "dft", "version": "0.2.0 for most permittivities and relaxations of superlattices", "settings": "PAW at 520 eV. Each layer is relaxed in r²SCAN as a strained bulk crystal. Its band edges are those of a dielectric-dependent hybrid, which is PBE0 with its share of exact exchange set once to the inverse of the layer's electronic permittivity in r²SCAN. r²SCAN adds the shifts from a finer k-mesh and from spin–orbit coupling. The potentials at the atoms of an r²SCAN superlattice line up the two layers, whose middles are held while the interfaces relax, and the barriers are the mean of its two interfaces'."}, "check_against_measurements": {"summary": "The barrier for holes was compared with five measured junctions (Schafranek et al., 2011; Treske et al., 2015; Baniecki et al., 2017; Kim et al., 2019; Hoffmann et al., 2026), which are too few for a verdict. Two of the five are photoemission values that their authors think 0.3 and 0.4 eV too small, and two more junctions were left out since laboratories disagree. Its mean error was 0.58 eV in a value, more than the measured values' mean size of 0.34 eV, and 0.43 eV in a change between two junctions, which beats predicting no change (0.73 eV) only through one of the five. Two barriers calculated as 1.1 eV were measured as 0.16 and 0.30 eV, and one calculated as −0.54 eV as 0.15 eV. HSE06, which hadn't been chosen beforehand, did better on the same five, with 0.37 eV in a value and 0.16 eV in a change. The barrier for electrons did worse than predicting no change, with a mean error of 1.2 eV on six junctions, whose values were derived from valence offsets and gaps, or from tunnelling fits that their authors call underestimates (Kim et al., 2017 and 2019; Cho et al., 2021). Alloys and the gaps are unchecked.", "properties": {"barrier for holes": {"bar": "missed, with too few cases, an error in a change of 0.43 eV, against a bar of 0.35 and 0.73 for predicting no change, and an error in a value of 0.58 eV, against a bar of 0.17", "least_change_taken_as_resolved": "0.75 eV"}}, "failed": {"barrier for electrons": "an error in a change of 0.83 eV, against a bar of 0.13 and 0.27 for predicting no change"}}, "warnings": "An alloy is one small ordered cell, the interfaces are undoped, and the atoms don't vibrate. Whether a layer could be grown, or would relax its strain, separate or take another structure, is untested. Each bulk layer keeps a centre of inversion, so a ferroelectric is calculated unpolarised. The superlattice's free planes can polarise. In five junctions with a titanate, barring their moves in the plane changed the r²SCAN line-up by up to 0.05 eV. Relaxed in the DFT code's r²SCAN, eleven alloys' lattice constants lay from 0.1% below to 0.8% above the interpolated ones, so an alloy's strains can be out by that much. Two B cations in equal amounts are in rock-salt order, whose gap may be far from a random alloy's. The layers share an AO plane at one interface and a BO₂ plane at the other, and the barriers are the mean of the two. Those planes leave no charge even where the cations' valences differ, so any electron gas is left out.", "definitions": "The barrier for electrons is the second layer's conduction edge less the first's, and that for holes is the first's valence edge less the second's. Of the four methods, the last is the result, and the only one that the check against measurements speaks of. The substrate only sets the lattice in the plane. Strain is positive under tension, against a lattice that in an alloy is interpolated linearly between calculated ones.", "barriers_from_the_first_layer_into_the_second_eV": {"r²SCAN": {"electrons": -1.42, "holes": 0.103}, "HSE06": {"electrons": -1.179, "holes": 0.055}, "dielectric-dependent hybrid": {"electrons": -1.261, "holes": 0.011}, "that hybrid with spin–orbit coupling": {"electrons": -0.71, "holes": -0.027}}, "calculated_alignment": "between straddling and staggered, as one barrier is under 0.1 eV", "layers": [{"material": "BiGa₀.₂₅Sc₀.₇₅O₃", "is_an_ordered_model_of_an_alloy": true, "strains_along_the_cell_vectors_in_the_plane_percent": [0.0, 0.0], "principal_strains_in_the_plane_percent": [0.0, 0.0], "strain_along_the_growth_percent": -0.12, "mean_bonds_A": {"Ga–O": 2.024, "Sc–O": 2.111}, "mean_B_O_B_angles_degrees": {"in the plane": 145.6, "across the plane": 145.2}, "electronic_permittivity_r2scan": 6.13, "share_of_exact_exchange": 0.163, "orbitals_of_the_edges_r2scan": {"valence": {"O 2p": 0.778, "Sc 3d": 0.016, "Bi 6s": 0.183, "Bi 6p": 0.013}, "conduction": {"O 2s": 0.142, "O 2p": 0.141, "Sc 4s": 0.011, "Sc 3d": 0.145, "Bi 6p": 0.553}}, "gap_eV": {"r²SCAN": 3.18, "HSE06": 3.811, "dielectric-dependent hybrid": 3.897, "that hybrid with spin–orbit coupling": 3.355}, "structure_before_relaxing_A": {"symbols": ["O", "O", "O", "O", "O", "O", "O", "O", "O", "O", "O", "O", "Ga", "Sc", "Sc", "Sc", "Bi", "Bi", "Bi", "Bi"], "cell": [[5.644, 0.0, 0.0], [0.0, 5.644, 0.0], [0.0, 0.0, 7.982]], "positions": [[1.2699, 1.5521, -0.199546], [4.0919, 1.2699, 0.199546], [1.5521, 4.3741, -0.199546], [4.3741, 4.0919, 0.199546], [0.282206, 0.0, 1.9955], [2.539794, 2.822, 1.9955], [1.2699, 1.5521, 4.190546], [4.0919, 1.2699, 3.791454], [1.5521, 4.3741, 4.190546], [4.3741, 4.0919, 3.791454], [-0.282206, 0.0, 5.9865], [3.104206, 2.822, 5.9865], [0.0, 0.0, 0.0], [2.822, 2.822, 0.0], [0.0, 0.0, 3.991], [2.822, 2.822, 3.991], [2.822, 0.0, 1.9955], [0.0, 2.822, 1.9955], [2.822, 0.0, 5.9865], [0.0, 2.822, 5.9865]]}, "structure_after_relaxing_A": {"symbols": ["O", "O", "O", "O", "O", "O", "O", "O", "O", "O", "O", "O", "Ga", "Sc", "Sc", "Sc", "Bi", "Bi", "Bi", "Bi"], "cell": [[5.644, 0.0, 0.0], [0.0, 5.644, 0.0], [-0.005872, -0.023201, 7.972596]], "positions": [[1.043321, 1.642931, 7.581551], [3.977465, 1.09987, 0.432239], [1.660663, 4.520928, 7.540357], [4.594807, 3.977868, 0.391045], [0.596626, 0.15778, 1.925299], [2.20918, 2.968723, 1.981458], [1.06235, 1.725198, 4.420728], [3.873625, 1.05587, 3.564965], [1.764503, 4.564929, 4.407631], [4.575778, 3.8956, 3.551868], [5.041502, -0.180981, 6.047297], [3.428948, 2.652076, 5.991138], [0.0, 0.0, -0.0], [2.822, 2.822, 0.0], [-0.002936, -0.011601, 3.986298], [2.819064, 2.810399, 3.986298], [2.876317, -0.202713, 1.975131], [-0.032123, 2.594876, 1.945671], [2.761811, 0.179512, 5.997465], [0.026251, 3.025923, 6.026925]]}}, {"material": "Sr₀.₅Pb₀.₅TiO₃", "is_an_ordered_model_of_an_alloy": true, "strains_along_the_cell_vectors_in_the_plane_percent": [1.8, 1.8], "principal_strains_in_the_plane_percent": [1.8, 1.8], "strain_along_the_growth_percent": -1.27, "mean_bonds_A": {"Ti–O": 1.979}, "mean_B_O_B_angles_degrees": {"in the plane": 173.8, "across the plane": 171.4}, "electronic_permittivity_r2scan": 6.56, "share_of_exact_exchange": 0.152, "orbitals_of_the_edges_r2scan": {"valence": {"O 2p": 0.749, "Pb 6s": 0.248}, "conduction": {"O 2p": 0.006, "Ti 3d": 0.993}}, "gap_eV": {"r²SCAN": 1.862, "HSE06": 2.687, "dielectric-dependent hybrid": 2.647, "that hybrid with spin–orbit coupling": 2.618}, "structure_before_relaxing_A": {"symbols": ["O", "O", "O", "O", "O", "O", "O", "O", "O", "O", "O", "O", "Ti", "Ti", "Ti", "Ti", "Sr", "Pb", "Sr", "Pb"], "cell": [[5.644, 0.0, 0.0], [0.0, 5.644, 0.0], [0.0, 0.0, 7.756357]], "positions": [[1.2699, 1.5521, -0.193919], [4.0919, 1.2699, 0.193919], [1.5521, 4.3741, -0.193919], [4.3741, 4.0919, 0.193919], [0.282186, 0.0, 1.939089], [2.539814, 2.822, 1.939089], [1.2699, 1.5521, 4.072097], [4.0919, 1.2699, 3.68426], [1.5521, 4.3741, 4.072097], [4.3741, 4.0919, 3.68426], [-0.282186, 0.0, 5.817268], [3.104186, 2.822, 5.817268], [0.0, 0.0, 0.0], [2.822, 2.822, 0.0], [0.0, 0.0, 3.878179], [2.822, 2.822, 3.878179], [2.822, 0.0, 1.939089], [0.0, 2.822, 1.939089], [2.822, 0.0, 5.817268], [0.0, 2.822, 5.817268]]}, "structure_after_relaxing_A": {"symbols": ["O", "O", "O", "O", "O", "O", "O", "O", "O", "O", "O", "O", "Ti", "Ti", "Ti", "Ti", "Sr", "Pb", "Sr", "Pb"], "cell": [[5.644, 0.0, 0.0], [0.0, 5.644, 0.0], [0.0, 0.0, 7.740452]], "positions": [[1.42488, 1.39709, 7.628388], [4.215439, 1.393393, 0.099599], [1.428561, 4.250607, 7.640853], [4.21912, 4.24691, 0.112063], [0.151934, 0.008397, 1.935113], [2.684747, 2.812931, 1.935113], [1.42488, 1.39709, 3.982289], [4.215439, 1.393393, 3.770627], [1.428561, 4.250607, 3.969825], [4.21912, 4.24691, 3.758163], [5.492066, -0.008397, 5.805339], [2.959253, 2.831069, 5.805339], [0.0, 0.0, 0.0], [2.822, 2.822, -0.0], [0.0, 0.0, 3.870226], [2.822, 2.822, 3.870226], [2.80844, 0.000926, 1.935113], [-0.037623, 2.823391, 1.935113], [2.83556, -0.000926, 5.805339], [0.037623, 2.820609, 5.805339]]}}], "superlattice": {"thicknesses_A": {"BiGa₀.₂₅Sc₀.₇₅O₃": 21.9, "Sr₀.₅Pb₀.₅TiO₃": 25.2}, "atoms_held": [1, 3, 6, 8, 11, 14, 17, 20, 23, 26, 29, 31, 34, 36, 39, 42, 45, 48, 51, 53, 56, 59, 63, 66, 70, 73, 76, 79, 82, 85, 89, 92, 95, 98, 102, 105, 108, 111, 115, 118], "structure_before_relaxing_A": {"symbols": ["O", "O", "O", "O", "O", "O", "O", "O", "O", "O", "O", "O", "O", "O", "O", "O", "O", "O", "O", "O", "O", "O", "O", "O", "O", "O", "O", "O", "O", "O", "O", "O", "O", "Ga", "Ga", "Ga", "Sc", "Sc", "Sc", "Sc", "Sc", "Sc", "Sc", "Sc", "Bi", "Bi", "Bi", "Bi", "Bi", "Bi", "Bi", "Bi", "Bi", "Bi", "Bi", "O", "O", "O", "O", "O", "O", "O", "O", "O", "O", "O", "O", "O", "O", "O", "O", "O", "O", "O", "O", "O", "O", "O", "O", "O", "O", "O", "O", "O", "O", "O", "O", "O", "O", "O", "O", "O", "O", "O", "Ti", "Ti", "Ti", "Ti", "Ti", "Ti", "Ti", "Ti", "Ti", "Ti", "Ti", "Ti", "Ti", "Sr", "Sr", "Sr", "Pb", "Pb", "Pb", "Sr", "Sr", "Sr", "Sr", "Pb", "Pb", "Pb"], "cell": [[5.644, 0.0, 0.0], [0.0, 5.644, 0.0], [-0.016148, -0.063803, 47.081108]], "positions": [[1.033045, 1.602329, 46.690063], [1.043321, 1.642931, 7.581551], [1.037449, 1.61973, 15.554147], [3.971593, 1.076669, 8.404835], [3.965721, 1.053468, 16.377431], [1.650387, 4.480326, 46.648869], [1.660663, 4.520928, 7.540357], [1.654791, 4.497727, 15.512953], [4.588935, 3.954667, 8.363641], [4.583063, 3.931466, 16.336237], [0.596626, 0.15778, 1.925299], [0.590754, 0.134579, 9.897895], [0.584882, 0.111378, 17.870491], [2.20918, 2.968723, 1.981458], [2.203308, 2.945522, 9.954054], [2.197436, 2.922321, 17.92665], [1.06235, 1.725198, 4.420728], [1.056478, 1.701997, 12.393324], [1.050606, 1.678796, 20.36592], [3.873625, 1.05587, 3.564965], [3.867753, 1.032669, 11.537561], [3.861881, 1.009468, 19.510157], [1.764503, 4.564929, 4.407631], [1.758631, 4.541728, 12.380227], [1.752759, 4.518527, 20.352823], [4.575778, 3.8956, 3.551868], [4.569906, 3.872399, 11.524464], [4.564034, 3.849198, 19.49706], [5.041502, 5.463019, 6.047297], [5.03563, 5.439818, 14.019893], [3.428948, 2.652076, 5.991138], [3.423076, 2.628875, 13.963734], [3.417204, 2.605674, 21.93633], [0.0, 0.0, -0.0], [5.638128, 5.620799, 7.972596], [5.632256, 5.597598, 15.945192], [2.816128, 2.798799, 7.972596], [2.810256, 2.775598, 15.945192], [5.641064, 5.632399, 3.986298], [5.635192, 5.609198, 11.958894], [5.62932, 5.585997, 19.93149], [2.819064, 2.810399, 3.986298], [2.813192, 2.787198, 11.958894], [2.80732, 2.763997, 19.93149], [2.876317, 5.441287, 1.975131], [2.870445, 5.418086, 9.947727], [2.864573, 5.394885, 17.920323], [5.611877, 2.594876, 1.945671], [5.606005, 2.571675, 9.918267], [5.600133, 2.548474, 17.890863], [2.761811, 0.179512, 5.997465], [2.755939, 0.156311, 13.970061], [0.026251, 3.025923, 6.026925], [0.020379, 3.002722, 13.999521], [0.014507, 2.979521, 21.972117], [1.408732, 1.333287, 23.747688], [1.408732, 1.333287, 31.48814], [1.408732, 1.333287, 39.228592], [4.199291, 1.32959, 23.959351], [4.199291, 1.32959, 31.699803], [4.199291, 1.32959, 39.440255], [4.215439, 1.393393, 0.099599], [1.412413, 4.186804, 23.760153], [1.412413, 4.186804, 31.500605], [1.412413, 4.186804, 39.241057], [4.202972, 4.183107, 23.971815], [4.202972, 4.183107, 31.712267], [4.202972, 4.183107, 39.452719], [4.21912, 4.24691, 0.112063], [0.135786, 5.588594, 25.794865], [0.135786, 5.588594, 33.535317], [0.135786, -0.055406, 41.275769], [2.668599, 2.749128, 25.794865], [2.668599, 2.749128, 33.535317], [2.668599, 2.749128, 41.275769], [1.408732, 1.333287, 27.842041], [1.408732, 1.333287, 35.582493], [1.408732, 1.333287, 43.322945], [4.199291, 1.32959, 27.630379], [4.199291, 1.32959, 35.370831], [4.199291, 1.32959, 43.111283], [1.412413, 4.186804, 27.829577], [1.412413, 4.186804, 35.570029], [1.412413, 4.186804, 43.310481], [4.202972, 4.183107, 27.617915], [4.202972, 4.183107, 35.358367], [4.202972, 4.183107, 43.098819], [5.475918, 5.5718, 21.924639], [5.475918, 5.5718, 29.665091], [5.475918, 5.5718, 37.405543], [5.475918, 5.5718, 45.145995], [2.943105, 2.767266, 29.665091], [2.943105, 2.767266, 37.405543], [2.943105, 2.767266, 45.145995], [5.627852, 5.580197, 23.859752], [5.627852, 5.580197, 31.600204], [5.627852, 5.580197, 39.340656], [2.805852, 2.758197, 23.859752], [2.805852, 2.758197, 31.600204], [2.805852, 2.758197, 39.340656], [2.822, 2.822, 0.0], [5.627852, 5.580197, 27.729978], [5.627852, 5.580197, 35.47043], [5.627852, 5.580197, 43.210882], [2.805852, 2.758197, 27.729978], [2.805852, 2.758197, 35.47043], [2.805852, 2.758197, 43.210882], [2.792292, 5.581123, 25.794865], [2.792292, 5.581123, 33.535317], [2.792292, 5.581123, 41.275769], [5.590229, 2.759588, 25.794865], [5.590229, 2.759588, 33.535317], [5.590229, 2.759588, 41.275769], [2.819412, 5.579271, 21.924639], [2.819412, 5.579271, 29.665091], [2.819412, 5.579271, 37.405543], [2.819412, 5.579271, 45.145995], [0.021475, 2.756806, 29.665091], [0.021475, 2.756806, 37.405543], [0.021475, 2.756806, 45.145995]]}, "structure_after_relaxing_A": {"symbols": ["O", "O", "O", "O", "O", "O", "O", "O", "O", "O", "O", "O", "O", "O", "O", "O", "O", "O", "O", "O", "O", "O", "O", "O", "O", "O", "O", "O", "O", "O", "O", "O", "O", "Ga", "Ga", "Ga", "Sc", "Sc", "Sc", "Sc", "Sc", "Sc", "Sc", "Sc", "Bi", "Bi", "Bi", "Bi", "Bi", "Bi", "Bi", "Bi", "Bi", "Bi", "Bi", "O", "O", "O", "O", "O", "O", "O", "O", "O", "O", "O", "O", "O", "O", "O", "O", "O", "O", "O", "O", "O", "O", "O", "O", "O", "O", "O", "O", "O", "O", "O", "O", "O", "O", "O", "O", "O", "O", "O", "Ti", "Ti", "Ti", "Ti", "Ti", "Ti", "Ti", "Ti", "Ti", "Ti", "Ti", "Ti", "Ti", "Sr", "Sr", "Sr", "Pb", "Pb", "Pb", "Sr", "Sr", "Sr", "Sr", "Pb", "Pb", "Pb"], "cell": [[5.644, 0.0, 0.0], [0.0, 5.644, 0.0], [-0.016148, -0.063803, 47.081108]], "positions": [[1.353441, 1.497385, 46.89383], [1.043321, 1.642931, 7.581551], [1.018216, 1.656141, 15.609265], [3.971593, 1.076669, 8.404835], [4.042431, 1.112189, 16.395081], [1.668492, 4.401636, 46.959222], [1.660663, 4.520928, 7.540357], [1.647668, 4.508514, 15.494915], [4.588935, 3.954667, 8.363641], [4.609486, 3.92786, 16.295509], [0.499329, 0.140304, 1.929519], [0.590754, 0.134579, 9.897895], [0.554369, 0.151798, 17.846693], [2.45656, 3.041321, 1.941647], [2.203308, 2.945522, 9.954054], [2.243654, 2.878724, 17.898204], [1.121142, 1.711924, 4.410527], [1.056478, 1.701997, 12.393324], [0.986762, 1.717706, 20.310914], [4.082929, 1.234655, 3.424825], [3.867753, 1.032669, 11.537561], [3.83522, 0.985181, 19.573172], [1.802712, 4.58475, 4.373841], [1.758631, 4.541728, 12.380227], [1.787417, 4.574879, 20.043502], [4.609733, 3.894373, 3.656355], [4.569906, 3.872399, 11.524464], [4.59854, 3.778211, 19.806881], [5.04226, 5.460003, 6.04898], [5.03563, 5.439818, 14.019893], [3.428847, 2.645033, 5.997842], [3.423076, 2.628875, 13.963734], [3.190788, 2.693465, 21.971401], [0.044189, -0.110115, 0.034895], [5.638128, 5.620799, 7.972596], [5.603026, 5.588244, 15.91831], [2.816128, 2.798799, 7.972596], [2.850109, 2.790432, 15.940242], [5.640154, 5.628191, 3.980213], [5.635192, 5.609198, 11.958894], [5.649344, 5.608066, 19.910203], [2.827146, 2.809442, 3.992134], [2.813192, 2.787198, 11.958894], [2.713063, 2.734496, 19.920119], [2.741739, 5.280974, 1.781987], [2.870445, 5.418086, 9.947727], [2.755789, 5.362763, 18.052682], [5.384782, 2.492437, 2.020774], [5.606005, 2.571675, 9.918267], [5.613209, 2.458581, 17.780649], [2.72832, 0.166049, 6.021948], [2.755939, 0.156311, 13.970061], [-0.000468, 3.031318, 5.98339], [0.020379, 3.002722, 13.999521], [-0.228691, 3.046073, 21.784246], [1.396525, 1.283949, 23.730862], [1.408732, 1.333287, 31.48814], [1.396832, 1.414705, 39.237718], [4.208798, 1.245529, 24.011737], [4.199291, 1.32959, 31.699803], [4.164614, 1.364959, 39.459179], [4.128387, 1.377562, 0.304933], [1.461076, 4.138336, 23.73942], [1.412413, 4.186804, 31.500605], [1.423856, 4.266335, 39.244348], [4.195263, 4.105838, 24.083703], [4.202972, 4.183107, 31.712267], [4.217308, 4.228068, 39.442964], [4.376728, 4.15472, 0.351948], [0.182982, 5.459348, 25.815344], [0.135786, 5.588594, 33.535317], [0.144272, 0.062938, 41.294833], [2.65337, 2.662638, 25.817841], [2.668599, 2.749128, 33.535317], [2.658346, 2.816963, 41.2876], [1.42081, 1.26135, 27.873147], [1.408732, 1.333287, 35.582493], [1.424779, 1.410164, 43.357431], [4.212188, 1.258689, 27.660951], [4.199291, 1.32959, 35.370831], [4.19062, 1.405872, 43.101194], [1.429864, 4.122173, 27.862952], [1.412413, 4.186804, 35.570029], [1.417402, 4.262615, 43.335866], [4.189174, 4.117963, 27.602798], [4.202972, 4.183107, 35.358367], [4.195397, 4.263265, 43.1184], [5.363547, 5.35203, 21.980502], [5.468415, 5.471214, 29.670501], [5.475918, 5.5718, 37.405543], [5.414592, 5.705911, 45.181275], [2.966068, 2.743139, 29.678997], [2.943105, 2.767266, 37.405543], [3.027716, 2.800843, 45.169572], [5.616283, 5.748075, 23.890177], [5.627852, 5.580197, 31.600204], [5.625693, 5.436261, 39.348568], [2.775064, 2.874809, 23.908824], [2.805852, 2.758197, 31.600204], [2.808482, 2.653536, 39.346837], [2.744364, 2.740257, -0.01584], [5.632839, 5.739304, 27.74452], [5.627852, 5.580197, 35.47043], [5.623696, 5.413219, 43.259009], [2.788992, 2.864206, 27.743081], [2.805852, 2.758197, 35.47043], [2.805972, 2.663846, 43.211714], [2.785592, 5.675654, 25.825635], [2.792292, 5.581123, 33.535317], [2.788272, 5.476689, 41.277973], [5.566351, 2.993839, 25.803312], [5.590229, 2.759588, 33.535317], [5.623646, 2.502926, 41.282915], [2.778511, 5.714473, 21.987037], [2.823864, 5.637839, 29.687218], [2.819412, 5.579271, 37.405543], [2.841958, 5.528755, 45.108788], [-0.011951, 2.908709, 29.685193], [0.021475, 2.756806, 37.405543], [-0.05197, 2.528483, 45.155474]]}}, "run_times": ["r²SCAN relaxation of a strained layer in the DFT code, 4 runs (20 atoms): 37 to 115 s each on 16 vCPUs (Intel Xeon).", "r²SCAN bands and permittivity of a strained layer in the DFT code, 2 runs (20 atoms): 137 to 188 s each on 16 vCPUs (Intel Xeon).", "r²SCAN, HSE06, dielectric-dependent hybrid and spin–orbit levels of a strained layer in the DFT code, 2 runs (20 atoms): 181 to 360 s each on 16 vCPUs (Intel Xeon).", "r²SCAN relaxation of the superlattice (120 atoms): 1,182 s on 16 vCPUs (Intel Xeon)."]}